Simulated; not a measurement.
{"formula": "LaAu2GeSi", "space_group": "I4mm", "property": "optical response and colour of a metal", "method": {"name": "r²SCAN", "program": "dft", "known_error": "In our tests on 21 metals, its reflectance near 633 nm missed the measured one by 4 percentage points in the median, but by 19 to 28 in copper, TiN and AuAl₂, and in an earlier test by 38 in VN."}, "notes": ["The spectrum is that of independent particles, without local fields or spin–orbit coupling. The free electrons' damping isn't calculated, but taken as 0.1 eV. The transitions between bands are smeared by 0.1 eV, and their lifetimes, which would smooth peaks and dips, are left out.", "A reflectance is a flat surface's at normal incidence, and the colour is that of its mirror reflection in daylight. They and ε are means over polarisations. The film is free-standing and has that mean ε, and the sunlight is AM1.5G. The sphere is far smaller than the wavelength, and a value for a range is a mean over photon energy. The dip is the lowest clear local minimum from 390 to 750 nm, and its place is only rough.", "r²SCAN puts the filled d bands of Au too high, so any transitions from them begin too low, in a true metal by some tenths of an eV. r²SCAN misplaces the f levels of La, so the transitions from or to them are unreliable.", "The lowest plasmon is taken as the first energy at which ε₁ rises through zero with an ε₂ under 2, or under 5 if that zero is sharp. The strongest peak of energy loss can lie far higher. Over 8 eV ε₁ often grazes zero, so the plasmon can be many eV wide, and another zero could have counted. Its energy hasn't been tested against measurement."], "values": {"unscreened_plasma_energy_of_free_electrons_eV": 4.81, "polarisation_of_plasmon_and_onset": "none, as they are those of the mean ε", "lowest_plasmon_eV": 13.24, "interband_onset_eV": null, "reflectance_percent": {"450 nm": 53, "550 nm": 54, "633 nm": 51, "650 nm": 51}, "permittivity_at_633_nm": {"ε1": 5.0, "ε2": 19}, "dip_in_reflectance": {"wavelength_nm": 730, "reflectance_percent": 50}, "interband_ε2": {"0.5 eV": 17, "0.75 eV": 27, "1 eV": 30, "1.25 eV": 23, "1.5 eV": 19, "2 eV": 19, "3 eV": 15, "5 eV": 7.3}, "colour_CIELAB": {"L*": 78, "a*": -2, "b*": 1, "C*": 2}, "sunlight_absorbed_by_an_opaque_piece_percent": 44, "daylight_through_a_10_nm_film_percent": 22, "width_of_hyperbolic_range_eV": 0.0, "absorption_of_a_small_sphere_in_water_um2_per_um3": {"400 to 700 nm": 14, "700 to 1350 nm": 6.2}, "mean_interband_ε2_from_800_to_2500_nm": 24}, "structure": {"cell": {"a": 4.418, "c": 10.38}, "sites": [["La", "2a", 0, 0, 0], ["Au", "4b", 0, 0.5, 0.2439], ["Ge", "2a", 0, 0, 0.392], ["Si", "2a", 0, 0, 0.6247]], "relaxed_in": "r²SCAN", "starting_structure": "a guess, made by putting other elements into another crystal's structure, and relaxing or resizing it with learned potentials"}, "ground_state": {"method": "r²SCAN", "program": "dft", "energy_above_hull_meV_per_atom": 0, "magnetic_order": "none"}, "notes_on_the_results": {"notes": ["The mean ε₁ first rises through zero at 1.44 eV, but with an ε₂ of 20 that is too damped to count as a plasmon. The lowest zero that is sharp, or has little loss, is the plasmon at 13.24 eV.", "Up to 8 eV, the mean ε₂ of the transitions between bands has a local peak of 29 at 1.0 eV. It is already over 1 at 0.3 eV, the lowest energy that is looked at, so no onset is given. A clear window, in which it stays under 1 just above the plasmon, is looked for only where the plasmon lies under 5 eV.", "At 633 nm, by axis, ε is 10 + 18i across c and −5.2 + 21i along c. Depending on the polarisation, it reflects 47% across c and 60% along c, a contrast of 13 points.", "The absorption of a small sphere of it in water has no strong, clear peak between 0.5 and 5 eV, but rises to 65 μm² per μm³ by 5 eV. The sphere's plasmon needs ε₁ near −3.5 and a small ε₂.", "From 1.36 eV to 2.80 eV, ε₁ is negative for one polarisation and positive for another, and that is the widest of several such stretches. But to count as hyperbolic it has to be larger in size than ε₂ in both, and no such range is 0.05 eV wide. Within that stretch it comes nearest at 2.21 eV, where ε is 6.8 + 22i across c and −5.1 + 17i along c."]}, "run_times": {"this_property": ["r²SCAN single point with independent-particle optics (5 atoms, 600 k-points, 42 empty bands): 4.0 min on 4 vCPUs (AMD EPYC)."]}}